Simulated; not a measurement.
{"formula": "Zr5Co4Pt", "space_group": "P4/mmm", "property": "altermagnetism and spin splitting", "method": {"name": "r²SCAN", "program": "dft", "known_error": "Its classing of a given order agreed with a second analysis for all 137 antiferromagnets in our tests, so it is as sure as the calculated order and structure."}, "notes": ["These values belong to the calculated collinear order, which may well not be the real one, and another order would have others.", "The values leave out spin–orbit coupling.", "The remaining notes are on the crystal's structure and ground state.", "r²SCAN puts the magnetic metals Cr, Fe and Co too low in energy beside many of their compounds, so one that has been made can seem unstable, most of all where that element is among its competing phases.", "r²SCAN can give a metal moments that are too large, or that the real one lacks, and can choose the wrong order."], "caution": "The crystal's structure or ground state is in some doubt; see the notes after the results.", "structure": {"cell": {"a": 3.239, "c": 16.203}, "sites": [["Zr", "1a", 0, 0, 0], ["Zr", "2g", 0, 0, 0.1963], ["Zr", "2g", 0, 0, 0.3931], ["Co", "2h", 0.5, 0.5, 0.0981], ["Co", "2h", 0.5, 0.5, 0.295], ["Pt", "1d", 0.5, 0.5, 0.5]], "relaxed_in": "r²SCAN", "starting_structure": "a guess, made by putting other elements into a known structure and scaling its cell"}, "values": {"is_altermagnet": false, "largest_spin_moment_within_a_sphere_μB": 1.61}, "ground_state": {"method": "r²SCAN", "program": "dft", "energy_above_hull_meV_per_atom": 45, "magnetic_order": "antiferromagnetic", "kind_of_order_is_decided_in_this_method": false}, "notes_on_the_results": {"notes": ["In the calculated order, spins are parallel out to 6.48 Å, and opposed in all of the Co2–Co2 pairs at 6.64 Å and in none of the Co1–Co2 pairs at 7.15 Å. An element's sites are numbered as they come in the structure. The real crystal's pattern can be another.", "It isn't an altermagnet, since a translation takes one spin's atoms to the other's, which makes the two spins' bands the same at every k-point. None of the orders that were searched is one.", "The remaining notes are on the crystal's structure and ground state.", "The magnetic order is undecided, since the lowest states are too close to rank with confidence."]}}